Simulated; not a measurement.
{"formula": "YMo2SbO9", "space_group": "C2/c", "property": "point defect", "of": {"defect": "Y vacancy", "site": ["Y", "4e", 0, 0.1258, 0.25]}, "method": {"name": "r²SCAN supercell at one k-point, searched from several starting structures in PBEsol, corrected for its size, and set against HSE06's band edges", "program": "VASP 6.6.1, with our DFT code for the band edges and the permittivity, and pydefect 0.10.1 for the correction"}, "notes": ["Only the nearest neighbours are listed, so longer bonds may be left out.", "The remaining notes are on the crystal's structure and ground state.", "In a wide-gap oxide of Ti, V, Nb, Ta, Mo or W, the gap in r²SCAN is typically 0 to 15% below the measured edge of absorption, by our tests."], "caution": "Some of these results are doubtful; see the notes after them.", "values": {"stable_charges": null, "transition_levels": null, "formation_energy_with_fermi_level_at_valence_band_top_eV": null, "formation_energy_with_fermi_level_in_mid_gap_eV": null}, "structure": {"cell": {"a": 12.914, "b": 14.119, "c": 10.712, "beta": 123.86}, "sites": [["Y", "4e", 0, 0.1258, 0.25], ["Y", "4e", 0, 0.6714, 0.25], ["Mo", "8f", 0.1533, 0.1067, 0.0267], ["Mo", "8f", 0.2464, 0.1879, 0.6957], ["Sb", "8f", 0.135, 0.4822, 0.5343], ["O", "8f", 0.0182, 0.4416, 0.6011], ["O", "8f", 0.0806, 0.0147, 0.899], ["O", "8f", 0.0831, 0.2141, 0.9341], ["O", "8f", 0.1176, 0.263, 0.2729], ["O", "8f", 0.1343, 0.0883, 0.176], ["O", "8f", 0.1402, 0.1648, 0.5046], ["O", "8f", 0.1791, 0.269, 0.7549], ["O", "8f", 0.1876, 0.4085, 0.9231], ["O", "8f", 0.2133, 0.4232, 0.2013]], "relaxed_in": "r²SCAN", "starting_structure": "a calculated one from the Materials Project"}, "ground_state": {"method": "r²SCAN", "program": "our DFT code", "energy_above_hull_meV_per_atom": 0, "magnetic_order": "none"}, "notes_on_the_results": {"notes": ["Charges from +1 to −3 were calculated, in a supercell of 52 atoms whose images lie 9.6 Å apart. There, at one mean-value k-point, away from Γ, VASP relaxed 40 defect structures with PBEsol, and then, with r²SCAN, the best at each charge that the defect held. A relaxation stops, often at its first step in the second functional, once it is predicted to gain under 4 meV more in the first or 8 meV in the second, and that gain is counted. One that runs out of steps may have up to 50 meV left. The size correction (after Kumagai and Oba) uses a static permittivity of 9.2 to 13.6 by axis. Of two sites it is on the one that is lowest at a charge of −3, by 0.55 eV in PBEsol. Its other charges were started only there, and on another site its levels may differ.", "The band edges are HSE06's, by our DFT code, 4.2 eV apart. Aligned by the mean electrostatic potential, HSE06's valence-band top lies 0.44 eV below r²SCAN's, and its conduction-band bottom 0.36 eV above r²SCAN's, whose gap is 3.43 eV with the supercell's settings. These values leave out spin–orbit coupling, which hardly changes the ground state's gap. Unless it is said below, a deep level stays put while those edges move, so its depth changes by that edge's shift.", "The defect's levels aren't settled, since at a charge of −1 and −2 the whole cell rearranged. Started from the same rearrangement, the perfect supercell gains nothing that matters in PBEsol, so the rearrangement is the defect's own, and reaches too far for this cell.", "The study goes on without counting those runs of the defect, so none of the numbers below is settled. As the Fermi level rises through the gap, the defect's charge goes from +1 to −2, then −3. (+1/−2) isn't settled: at a charge of 0, its hole might trap itself in so polar a crystal, and no distortion that would trap it was calculated. The charge of +1 may not be stable at all, since the state at a charge of 0 may lie lower. (−2/−3) lies 1.62 eV above the valence-band top and 2.61 eV below the conduction-band bottom: its hole traps itself on a single Sb (one with 4 O neighbours). That comes from the closed shell's own orbital, counted from the band edge, which avoids the self-interaction that spreads such a carrier. This level moves with that edge, so HSE06's shift is no part of its depth. In our tests a carrier that spreads this far over its neighbours came out 0.2 to 0.3 eV too deep in a cell of the usual size.", "At a charge of −3, its 8 nearest O (at first 2.33 to 2.39 Å away) move by 0.1 to 0.3 Å outwards. At a charge of +1, one O atom nearby moves 1.7 Å, and then has 1 O at 1.48 Å, while 4 other O atoms move 0.9 to 1.1 Å. At a charge of −2 the defect has the trapped hole. 31% of its orbital is on one Sb, with 41% in all on four O and 8% on one Mo nearby. The Sb's 4 bonds to O, of 1.97 to 2.24 Å, change by between −0.13 and +0.03 Å. The Sb moves 0.21 Å relative to those neighbours. A bond forms between one O and one Sb, which close from 2.84 to 2.21 Å.", "Formation energy, not settled: 3.78 eV with the Fermi level in mid-gap (5.09 eV at the valence-band top and −2.56 eV at the conduction-band bottom), under the conditions of growth that favour the defect most, with a chemical potential, counted from the element at 0 K, of −8.22 eV for Y, in equilibrium with solid Y₂Mo₃O₁₂ (structure by analogy), solid SbO₂ from the Materials Project and solid Mo₁₀Sb₂O₃₁ from the Materials Project. Under the conditions that favour it least, it costs 1.48 eV more. Where the energy is below zero, the defect would form until it had moved the Fermi level.", "At a charge of −2 the defect can capture an electron from the conduction-band bottom, which frees 2.61 eV. Its luminescence isn't settled, since its levels aren't, so these numbers are only for information. The atoms then move, by 6.9 amu^½ Å in mass-weighted distance, and give 1.31 eV to phonons, so the emission peaks at 1.30 eV. Of that relaxation, 0.41 eV is the correction for the cell's size, mostly for the ions' polarisation beyond it. The motion and its forces are only those within the cell. By the forces that set off that motion, the phonons' mean energy is 57 meV, and so the Huang–Rhys factor is 23. That makes the band 0.65 eV wide at half its height in the cold, and 0.72 eV at 300 K. The two states' parabolas cross 0.32 eV up, which is the classical barrier to capture without light. Any error in HSE06's gap passes into these energies.", "At a charge of +1, −1 and −2 at least one starting structure didn't settle, or rearranged the whole cell, and is left out. At a charge of −1 or above, the vacancy's holes can bond the anions around it in many ways. So further starting structures brought those anions together, or moved one towards the empty site. The most promising new structures, if any, were also relaxed in r²SCAN, and count where it finds them clearly lower. A still lower one isn't ruled out.", "These further numbers aren't settled. A state at a charge of 0 isn't counted, since this method can't put a further, loosely held hole on the same footing as the trapped first one. States at a charge of −1 and −2 aren't counted, since the whole cell rearranged. If they are counted, then by r²SCAN's own states, at +1, 0, −1, −2 and −3, without the trapped one, (0/−1) lies 1.53 eV inside the valence band, (+1/−1) lies 0.22 eV above the valence-band top, (−1/−3) lies 1.93 eV below the conduction-band bottom and the uncounted state at a charge of −2 misses being stable by 1.13 eV. The formation energy in mid-gap is then 3.42 eV, under the conditions of growth that favour the defect most."], "on_the_method": {"known_error": "This sort of defect wasn't checked systematically, but donors' levels deeper than 0.1 eV were 0.4 eV from measured ones on average, and anion vacancies' 0.6 eV; formation energies were 0.5 eV off for Schottky and Frenkel pairs, nearly all in halides, and a like calculation of neutral oxygen vacancies was 0.8 eV off."}}, "run_times": {"this_property": ["Our DFT code, r²SCAN single point (52 atoms, 18 k-points): 14 s on 16 vCPUs (AMD EPYC).", "Our DFT code, HSE06 single point with band energies (52 atoms, 8 k-points, bands at 2 k-points): 4.5 min on 32 vCPUs (AMD EPYC).", "Our DFT code, r²SCAN single point with band energies (52 atoms, 3×3×3 k-mesh, bands at 4 k-points): 19 s on 16 vCPUs (AMD EPYC).", "Our DFT code, r²SCAN DFPT Γ-point phonons, permittivity and Born charges with their ground state (52 atoms, 18 k-points, further k-points of its own for the field's response): 5.3 min on 16 vCPUs (AMD EPYC).", "pydefect, finite-size charge corrections, 53 runs: 2 to 3 s each on 4 vCPUs (Intel Xeon), summing to 1.8 min.", "Its runs, timed or not, include those on the perfect crystal, and any on an element, but not those behind its hull of competing phases."]}}